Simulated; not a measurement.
{"formula": "LuBr2Cl", "space_group": "C2/m", "property": "electric field gradients and quadrupole couplings", "method": {"name": "r²SCAN+rVV10", "program": "dft", "known_error": "In our tests on 74 crystals, 83 quadrupole couplings of various elements lay typically 10% from the measured ones, and within 25% four times in five, though small ones can be far off."}, "notes": ["The gradients are for atoms at rest. Vzz is the tensor's principal value of largest size. A coupling is the size of eQVzz/h, for the isotope's tabulated quadrupole moment Q (Stone, IAEA, INDC(NDS)-0833, 2021).", "Spin–orbit coupling is left out, which can move the gradients at and beside Lu. In our tests it moved some heavy elements' by next to nothing, and Bi's in Bi₂Se₃ by over half.", "The remaining notes are on the crystal's structure and ground state.", "The gap of a halide in r²SCAN+rVV10 is typically 25 to 35% too narrow, by our tests."], "values": {"sites": {"Lu": {"Vzz_1e21_V_per_m2": -2.5, "asymmetry": 0.64, "isotope": "175Lu", "quadrupole_coupling_size_MHz": 211, "highest_NQR_line_MHz": 43.2}, "Br": {"Vzz_1e21_V_per_m2": -11.2, "asymmetry": 0.19, "isotope": "79Br", "quadrupole_coupling_size_MHz": 83.8, "highest_NQR_line_MHz": 42.1}, "Cl": {"Vzz_1e21_V_per_m2": -4.85, "asymmetry": 0.42, "Vzz_axis": "at 89° to its shortest bond (to Lu)", "isotope": "35Cl", "quadrupole_coupling_size_MHz": 9.59, "highest_NQR_line_MHz": 4.93}}}, "structure": {"cell": {"a": 6.908, "b": 11.628, "c": 6.676, "beta": 109.54}, "sites": [["Lu", "4g", 0, 0.1647, 0], ["Br", "8j", 0.2454, 0.172, 0.7523], ["Cl", "4i", 0.2109, 0, 0.2329]], "relaxed_in": "r²SCAN+rVV10", "starting_structure": "a calculated one, made by putting other elements into a structure from the Materials Project or the Crystallography Open Database and relaxing it with the learned potential PET-OMat"}, "ground_state": {"method": "r²SCAN+rVV10", "program": "dft", "energy_above_hull_meV_per_atom": 4, "magnetic_order": "none"}, "notes_on_the_results": {"notes": ["By Löwdin's projections, Cl's p orbital along the axis of Vzz holds 1.85 electrons, and the two across it 1.78 each on average. These counts move charge from anions to cations, so they compare only between sites with like neighbours, and to about 0.03 electron. In our tests an imbalance of under 0.2 electron followed the gradient poorly."]}, "run_times": {"this_property": ["r²SCAN+rVV10 single point with electric field gradients (8 atoms, 180 k-points): 25 s on 4 vCPUs (Intel Xeon).", "r²SCAN+rVV10 single point (8 atoms, 180 k-points): 41 s on 4 vCPUs (Intel Xeon).", "Together these used 4.4 vCPU-minutes."]}}